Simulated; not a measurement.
{"series": "recombinative desorption, as the reaction changes (crystal: Si; face: (001)-2×1; cover of the other sites: H; site: two neighbouring top atoms that aren't dimerised, of which only the first reacts; strain: strained by −3.0% in its plane)", "what_changes": "the reaction", "about": "These values are gathered from the members' own records, and the series may have further members that aren't given here. A pair of members is compared in the methods that have both. The methods disagree on it if two put it in opposite orders, each by more than any stated margin, and it's otherwise too close to tell if one is within that margin. Signs are counted likewise. A percentage is null where the mean size is within the margin. Agreement between methods doesn't show that they're right.", "quantities": [{"quantity": "the barrier from the lowest earlier minimum on the surface to the saddle, in eV", "methods_and_checks": ["Plane-wave PAW DFT on slabs in the DFT code, with no zero-point terms. A learned potential proposed the structures, r²SCAN+rVV10 converged them, and any other method is a single point on those. This sort of step missed our check against measurements. Against 6 measured barriers to the desorption of H₂ from Si, Ge and diamond, and of HCl and HBr from Ge, with zero-point terms added and the lowest of our mechanisms for each, r²SCAN+rVV10 was off by 0.33 eV on average (15% of their mean size), and too high in 4. On the same structures the error was 0.34 eV (15%) in HSE06-D3(BJ), 0.43 eV (19%) in rev-vdW-DF2, 0.49 eV (21%) in RPBE. Of 8 differences over 0.3 eV between those cases, r²SCAN+rVV10 had the right sign in 8, and was off by 0.63 eV (39%) on average. Most of the references rest on desorption peaks with an assumed prefactor, and are uncertain by about 15%. The largest misses, on diamond, are each for one mechanism. RPBE has no dispersion term, so can put a state that dispersion binds, as it does a large adsorbed molecule, far too high. The methods' agreement is therefore also counted without it. A value “on a cluster” is a hybrid's on the slab, corrected to the named method on a cluster that is cut from it, and so isn't independent of that hybrid's."], "members": [{"member": "Cl* + H* → HCl(g), with both atoms from the first of two neighbouring top atoms that aren't dimerised (SiH–Cl and SiH–H)", "r²SCAN+rVV10": 2.58, "CCSD(T) on a cluster": 2.89, "HSE06-D3(BJ)": 2.61, "rev-vdW-DF2": 2.33, "RPBE": 2.21, "ωB97M-V": 2.89}, {"member": "H* + H* → H₂(g), with both atoms from the first of two neighbouring top atoms that aren't dimerised (SiH–H and SiH–H)", "r²SCAN+rVV10": 2.08, "CCSD(T) on a cluster": 2.17, "HSE06-D3(BJ)": 2.0, "rev-vdW-DF2": 1.84, "RPBE": 1.87, "ωB97M-V": 2.09}], "agreement": {"margin": 0.03, "all methods but CCSD(T) on a cluster and RPBE": {"on_each_member's_sign": {"agree": 2, "disagree": 0}, "on_each_pair's_order": {"agree": 1, "disagree": 0}}, "all methods": {"on_each_member's_sign": {"agree": 2, "disagree": 0}, "on_each_pair's_order": {"agree": 1, "disagree": 0}}, "HSE06-D3(BJ) against r²SCAN+rVV10": {"on_each_member's_sign": {"agree": 2, "disagree": 0}, "on_each_pair's_order": {"agree": 1, "disagree": 0}, "mean_difference": -0.025, "mean_absolute_difference_as_percent_of_the_mean_size": 2.4, "mean_absolute_difference_in_changes_between_members_as_percent_of_their_mean_size": 22.0}, "rev-vdW-DF2 against r²SCAN+rVV10": {"on_each_member's_sign": {"agree": 2, "disagree": 0}, "on_each_pair's_order": {"agree": 1, "disagree": 0}, "mean_difference": -0.245, "mean_absolute_difference_as_percent_of_the_mean_size": 10.5, "mean_absolute_difference_in_changes_between_members_as_percent_of_their_mean_size": 2.0}, "ωB97M-V against r²SCAN+rVV10": {"on_each_member's_sign": {"agree": 2, "disagree": 0}, "on_each_pair's_order": {"agree": 1, "disagree": 0}, "mean_difference": 0.16, "mean_absolute_difference_as_percent_of_the_mean_size": 6.9, "mean_absolute_difference_in_changes_between_members_as_percent_of_their_mean_size": 60.0}, "CCSD(T) on a cluster against r²SCAN+rVV10": {"on_each_member's_sign": {"agree": 2, "disagree": 0}, "on_each_pair's_order": {"agree": 1, "disagree": 0}, "mean_difference": 0.2, "mean_absolute_difference_as_percent_of_the_mean_size": 8.6, "mean_absolute_difference_in_changes_between_members_as_percent_of_their_mean_size": 44.0}, "RPBE against r²SCAN+rVV10": {"on_each_member's_sign": {"agree": 2, "disagree": 0}, "on_each_pair's_order": {"agree": 1, "disagree": 0}, "mean_difference": -0.29, "mean_absolute_difference_as_percent_of_the_mean_size": 12.4, "mean_absolute_difference_in_changes_between_members_as_percent_of_their_mean_size": 32.0}}}, {"quantity": "the largest rise on the whole way from the reactants to the products, any desorption included, in eV", "methods_and_checks": ["Plane-wave PAW DFT on slabs in the DFT code, with no zero-point terms. A learned potential proposed the structures, r²SCAN+rVV10 converged them, and any other method is a single point on those. This sort of step missed our check against measurements. Against 6 measured barriers to the desorption of H₂ from Si, Ge and diamond, and of HCl and HBr from Ge, with zero-point terms added and the lowest of our mechanisms for each, r²SCAN+rVV10 was off by 0.33 eV on average (15% of their mean size), and too high in 4. On the same structures the error was 0.34 eV (15%) in HSE06-D3(BJ), 0.43 eV (19%) in rev-vdW-DF2, 0.49 eV (21%) in RPBE. Of 8 differences over 0.3 eV between those cases, r²SCAN+rVV10 had the right sign in 8, and was off by 0.63 eV (39%) on average. Most of the references rest on desorption peaks with an assumed prefactor, and are uncertain by about 15%. The largest misses, on diamond, are each for one mechanism. RPBE has no dispersion term, so can put a state that dispersion binds, as it does a large adsorbed molecule, far too high. The methods' agreement is therefore also counted without it. A value “on a cluster” is a hybrid's on the slab, corrected to the named method on a cluster that is cut from it, and so isn't independent of that hybrid's."], "members": [{"member": "Cl* + H* → HCl(g), with both atoms from the first of two neighbouring top atoms that aren't dimerised (SiH–Cl and SiH–H)", "r²SCAN+rVV10": 2.58, "CCSD(T) on a cluster": 2.89, "HSE06-D3(BJ)": 2.61, "rev-vdW-DF2": 2.33, "RPBE": 2.21, "ωB97M-V": 2.89}, {"member": "H* + H* → H₂(g), with both atoms from the first of two neighbouring top atoms that aren't dimerised (SiH–H and SiH–H)", "r²SCAN+rVV10": 2.08, "CCSD(T) on a cluster": 2.17, "HSE06-D3(BJ)": 2.0, "rev-vdW-DF2": 1.84, "RPBE": 1.87, "ωB97M-V": 2.09}], "agreement": {"margin": 0.03, "all methods but CCSD(T) on a cluster and RPBE": {"on_each_member's_sign": {"agree": 2, "disagree": 0}, "on_each_pair's_order": {"agree": 1, "disagree": 0}}, "all methods": {"on_each_member's_sign": {"agree": 2, "disagree": 0}, "on_each_pair's_order": {"agree": 1, "disagree": 0}}, "HSE06-D3(BJ) against r²SCAN+rVV10": {"on_each_member's_sign": {"agree": 2, "disagree": 0}, "on_each_pair's_order": {"agree": 1, "disagree": 0}, "mean_difference": -0.025, "mean_absolute_difference_as_percent_of_the_mean_size": 2.4, "mean_absolute_difference_in_changes_between_members_as_percent_of_their_mean_size": 22.0}, "rev-vdW-DF2 against r²SCAN+rVV10": {"on_each_member's_sign": {"agree": 2, "disagree": 0}, "on_each_pair's_order": {"agree": 1, "disagree": 0}, "mean_difference": -0.245, "mean_absolute_difference_as_percent_of_the_mean_size": 10.5, "mean_absolute_difference_in_changes_between_members_as_percent_of_their_mean_size": 2.0}, "ωB97M-V against r²SCAN+rVV10": {"on_each_member's_sign": {"agree": 2, "disagree": 0}, "on_each_pair's_order": {"agree": 1, "disagree": 0}, "mean_difference": 0.16, "mean_absolute_difference_as_percent_of_the_mean_size": 6.9, "mean_absolute_difference_in_changes_between_members_as_percent_of_their_mean_size": 60.0}, "CCSD(T) on a cluster against r²SCAN+rVV10": {"on_each_member's_sign": {"agree": 2, "disagree": 0}, "on_each_pair's_order": {"agree": 1, "disagree": 0}, "mean_difference": 0.2, "mean_absolute_difference_as_percent_of_the_mean_size": 8.6, "mean_absolute_difference_in_changes_between_members_as_percent_of_their_mean_size": 44.0}, "RPBE against r²SCAN+rVV10": {"on_each_member's_sign": {"agree": 2, "disagree": 0}, "on_each_pair's_order": {"agree": 1, "disagree": 0}, "mean_difference": -0.29, "mean_absolute_difference_as_percent_of_the_mean_size": 12.4, "mean_absolute_difference_in_changes_between_members_as_percent_of_their_mean_size": 32.0}}}, {"quantity": "the reaction energy, in eV", "methods_and_checks": ["Plane-wave PAW DFT on slabs in the DFT code, with no zero-point terms. A learned potential proposed the structures, r²SCAN+rVV10 converged them, and any other method is a single point on those. This sort of step missed our check against measurements. Against 6 measured barriers to the desorption of H₂ from Si, Ge and diamond, and of HCl and HBr from Ge, with zero-point terms added and the lowest of our mechanisms for each, r²SCAN+rVV10 was off by 0.33 eV on average (15% of their mean size), and too high in 4. On the same structures the error was 0.34 eV (15%) in HSE06-D3(BJ), 0.43 eV (19%) in rev-vdW-DF2, 0.49 eV (21%) in RPBE. Of 8 differences over 0.3 eV between those cases, r²SCAN+rVV10 had the right sign in 8, and was off by 0.63 eV (39%) on average. Most of the references rest on desorption peaks with an assumed prefactor, and are uncertain by about 15%. The largest misses, on diamond, are each for one mechanism. RPBE has no dispersion term, so can put a state that dispersion binds, as it does a large adsorbed molecule, far too high. The methods' agreement is therefore also counted without it. A value “on a cluster” is a hybrid's on the slab, corrected to the named method on a cluster that is cut from it, and so isn't independent of that hybrid's."], "members": [{"member": "Cl* + H* → HCl(g), with both atoms from the first of two neighbouring top atoms that aren't dimerised (SiH–Cl and SiH–H)", "r²SCAN+rVV10": 2.35, "CCSD(T) on a cluster": 2.45, "HSE06-D3(BJ)": 2.34, "rev-vdW-DF2": 2.11, "RPBE": 1.69, "ωB97M-V": 2.45}, {"member": "H* + H* → H₂(g), with both atoms from the first of two neighbouring top atoms that aren't dimerised (SiH–H and SiH–H)", "r²SCAN+rVV10": 1.63, "CCSD(T) on a cluster": 1.81, "HSE06-D3(BJ)": 1.64, "rev-vdW-DF2": 1.41, "RPBE": 1.21, "ωB97M-V": 1.79}], "agreement": {"margin": 0.03, "all methods but CCSD(T) on a cluster and RPBE": {"on_each_member's_sign": {"agree": 2, "disagree": 0}, "on_each_pair's_order": {"agree": 1, "disagree": 0}}, "all methods": {"on_each_member's_sign": {"agree": 2, "disagree": 0}, "on_each_pair's_order": {"agree": 1, "disagree": 0}}, "HSE06-D3(BJ) against r²SCAN+rVV10": {"on_each_member's_sign": {"agree": 2, "disagree": 0}, "on_each_pair's_order": {"agree": 1, "disagree": 0}, "mean_difference": 0.0, "mean_absolute_difference_as_percent_of_the_mean_size": 0.5, "mean_absolute_difference_in_changes_between_members_as_percent_of_their_mean_size": 2.8}, "rev-vdW-DF2 against r²SCAN+rVV10": {"on_each_member's_sign": {"agree": 2, "disagree": 0}, "on_each_pair's_order": {"agree": 1, "disagree": 0}, "mean_difference": -0.23, "mean_absolute_difference_as_percent_of_the_mean_size": 11.6, "mean_absolute_difference_in_changes_between_members_as_percent_of_their_mean_size": 2.8}, "ωB97M-V against r²SCAN+rVV10": {"on_each_member's_sign": {"agree": 2, "disagree": 0}, "on_each_pair's_order": {"agree": 1, "disagree": 0}, "mean_difference": 0.13, "mean_absolute_difference_as_percent_of_the_mean_size": 6.5, "mean_absolute_difference_in_changes_between_members_as_percent_of_their_mean_size": 8.3}, "CCSD(T) on a cluster against r²SCAN+rVV10": {"on_each_member's_sign": {"agree": 2, "disagree": 0}, "on_each_pair's_order": {"agree": 1, "disagree": 0}, "mean_difference": 0.14, "mean_absolute_difference_as_percent_of_the_mean_size": 7.0, "mean_absolute_difference_in_changes_between_members_as_percent_of_their_mean_size": 11.1}, "RPBE against r²SCAN+rVV10": {"on_each_member's_sign": {"agree": 2, "disagree": 0}, "on_each_pair's_order": {"agree": 1, "disagree": 0}, "mean_difference": -0.54, "mean_absolute_difference_as_percent_of_the_mean_size": 27.1, "mean_absolute_difference_in_changes_between_members_as_percent_of_their_mean_size": 33.3}}}]}